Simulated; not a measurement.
{"formula": "Ag3Au7Al2", "space_group": "P-1", "property": "relaxed structure and formation energy", "method": {"name": "r²SCAN", "program": "dft", "known_error": "On alloys and other crystals with few anions or none in our tests, it missed measured formation enthalpies by 0.05 eV per atom and volumes by 1.5% on average. Its competing phases and elements may have used any of our builds. Put on one zero, their energies agreed within 0.13 meV per atom in nine of ten, but about one magnetic run in fifty ended in another state."}, "notes": ["A learned potential took the relaxation's first steps, and DFT finished it. No distortion of lower symmetry was looked for, except any that an order of spins or orbitals brings, so the crystal may be unstable against one.", "The values with spin–orbit coupling rest on a further run, with no atom moved. All the others leave it out.", "The hull is built from a list of measured and predicted phases of these elements, in the same method. Most of those were relaxed by a learned potential and then loosely by DFT, which in a few left the potential's cell as it was.", "In our tests the cohesive energies of 22 transition metals missed by 0.4 eV per atom on average, and a compound carries its elements' errors in proportion.", "The states at the Fermi level are averaged over about 0.1 eV.", "A label such as Ag1 counts that element's sites, in the structure's order.", "The formation energy is relative to fcc Ag, fcc Au and fcc Al.", "Our list of phases has no other structure of this formula, so none was compared."], "structure": {"cell": {"a": 4.925, "b": 5.15, "c": 9.352, "alpha": 83.97, "beta": 83.22, "gamma": 68.74}, "sites": [["Ag", "1a", 0, 0, 0], ["Ag", "2i", 0.047, 0.0464, 0.6704], ["Au", "1e", 0.5, 0.5, 0], ["Au", "2i", 0.0426, 0.5224, 0.8203], ["Au", "2i", 0.5024, 0.2384, 0.5441], ["Au", "2i", 0.4688, 0.9831, 0.1628], ["Al", "2i", 0.4398, 0.4329, 0.2824]], "relaxed_in": "r²SCAN", "before_relaxation": {"source": "a calculated one from the Alexandria database", "space_group": "P-1", "cell": {"a": 4.959, "b": 5.285, "c": 9.305, "alpha": 88.55, "beta": 83.59, "gamma": 67.78}, "sites": [["Ag", "1a", 0, 0, 0], ["Ag", "2i", 0.0326, 0.0398, 0.6633], ["Au", "1e", 0.5, 0.5, 0], ["Au", "2i", 0.0324, 0.5324, 0.8158], ["Au", "2i", 0.4606, 0.2585, 0.5421], ["Au", "2i", 0.4813, 0.971, 0.1657], ["Al", "2i", 0.453, 0.4264, 0.2796]]}}, "values": {"formation_energy_eV_per_atom": -0.142, "energy_above_hull_meV_per_atom": 59, "cohesive_energy_eV_per_atom": 3.45, "band_gap_eV": 0.0, "states_at_fermi_level_per_eV_per_atom": 0.28, "unenhanced_sommerfeld_coefficient_mJ_per_K2_per_mol_of_atoms": 0.65, "density_g_per_cm3": 13.32, "volume_Å3_per_atom": 18.25, "magnetic_order": "none", "formation_energy_with_spin_orbit_eV_per_atom": -0.148, "band_gap_with_spin_orbit_eV": 0.0, "states_at_fermi_level_with_spin_orbit_per_eV_per_atom": 0.28, "dimensions_of_bonding": 3, "is_polar": false, "nearest_neighbours_Å": {"Au–Al": 2.56, "Ag–Au": 2.85}, "neighbours": {"Ag1": "10 Au at 2.85 to 3.08 Å and 2 Ag at 3.05 Å [cuboctahedron]", "Ag2": "7 Au at 2.85 to 2.95 Å, 2 Al at 2.86 and 2.91 Å and 2 Ag at 3.05 and 3.38 Å", "Au1": "2 Al at 2.62 Å, 2 Ag at 2.85 Å and 8 Au at 2.93 to 3.02 Å [cuboctahedron]", "Au2": "2 Al at 2.59 and 2.70 Å, 6 Au at 2.84 to 3.33 Å and 4 Ag at 2.91 to 3.08 Å", "Au3": "2 Al at 2.56 and 2.57 Å, 4 Au (3 at 2.68 to 2.85 and 1 at 3.31 Å) and 3 Ag (2 at 2.85 and 1 at 2.88 Å)", "Au4": "2 Al at 2.63 and 2.98 Å, 6 Au at 2.84 to 3.02 Å and 4 Ag at 2.86 to 2.95 Å [cuboctahedron]", "Al": "7 Au at 2.56 to 2.98 Å and 2 Ag at 2.86 and 2.91 Å"}, "lowest_mixture_of_other_formulas": [{"formula": "AgAu", "space_group": "P4/mmm", "share_of_atoms": 0.5, "formation_energy_eV_per_atom": -0.079, "structure_is_by_analogy": true}, {"formula": "Au7Al4", "space_group": "P2_1/m", "share_of_atoms": 0.333, "formation_energy_eV_per_atom": -0.349, "structure_is_from": "our own calculations"}, {"formula": "Au8Al3", "space_group": "R-3c", "share_of_atoms": 0.167, "formation_energy_eV_per_atom": -0.274, "structure_is_from": "the Materials Project"}], "energy_above_that_mixture_meV_per_atom": 59}, "notes_on_the_results": {"notes": ["No lower state came from starting with parallel spins."]}, "run_times": {"relaxation_and_ground_state": ["The learned potential PET-MAD, first guess at the structure, which DFT may not use (12 atoms): 14 s on 4 vCPUs (AMD EPYC).", "r²SCAN single point (12 atoms, 50 k-points, spin-polarised): 41 s on 4 vCPUs (Intel Xeon).", "r²SCAN single point, 4 runs (12 atoms): from 15 s (168 k-points, light settings) to 57 s (420 k-points) on 16 vCPUs (Intel Xeon), summing to 1.9 min.", "r²SCAN relaxation (12 atoms, 168 k-points, 7 steps): 49 s on 16 vCPUs (Intel Xeon).", "r²SCAN single point with band energies (12 atoms, 224 k-points, bands at 556 k-points): 62 s on 16 vCPUs (Intel Xeon).", "r²SCAN single point with density of states (12 atoms, 96 k-points, 768-point k-mesh for the density of states): 24 s on 16 vCPUs (Intel Xeon).", "r²SCAN+SOC single point with density of states (12 atoms, 96 k-points, 768-point k-mesh for the density of states): 2.2 min on 16 vCPUs (Intel Xeon).", "Together these used 1.8 vCPU-hours."]}}